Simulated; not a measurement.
{"formula": "Sc5InGa2", "space_group": "I4/mcm", "property": "a calculation that gave no result", "of": {"calculation": "magnetocrystalline anisotropy", "settings": {"functional": "r2SCAN", "self-consistent": false}}, "method": {"name": "magnetocrystalline anisotropy, for the crystal as relaxed in r²SCAN", "program": "dft"}, "caution": "The crystal's structure or ground state is in some doubt; see the notes after the results.", "structure": {"cell": {"a": 7.28, "c": 13.215}, "sites": [["Sc", "4c", 0, 0, 0], ["Sc", "16l", 0.1656, 0.6656, 0.1424], ["In", "4a", 0, 0, 0.25], ["Ga", "8h", 0.3716, 0.8716, 0]], "relaxed_in": "r²SCAN", "starting_structure": "a calculated one from the Alexandria database"}, "ground_state": {"method": "r²SCAN", "program": "dft", "energy_above_hull_meV_per_atom": 12, "magnetic_order": "ferromagnetic", "kind_of_order_is_decided_in_this_method": false}, "notes_on_the_results": {"notes": ["The anisotropy is not settled, since the spins' response to spin–orbit coupling could not be solved.", "The remaining notes are on the crystal's structure and ground state.", "The magnetic order is undecided, since the lowest states are too close to rank with confidence. DFT often gives a metal weak moments that the real one lacks, so this one's may not be real."]}, "run_times": {"this_calculation": ["r²SCAN single point with force-theorem magnetic anisotropy, stopped by an error (16 atoms, 5×5×5 k-mesh, spin-polarised): 44 s on 16 vCPUs (AMD EPYC)."]}}